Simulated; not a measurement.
{"formula": "TiTa2Cr", "space_group": "P4/mmm", "property": "electric field gradients and quadrupole couplings", "method": {"name": "r²SCAN", "program": "dft", "known_error": "In our tests on 74 crystals, none a known magnet or with a U, 83 quadrupole couplings lay typically 10% from the measured ones, but small ones can be far off, and in four salts with nearly degenerate d orbitals Fe's Mössbauer splittings were mostly 1.6 to 3 times too large."}, "notes": ["The gradients are for atoms at rest. Vzz is the tensor's principal value of largest size. A coupling is the size of eQVzz/h, for the isotope's tabulated quadrupole moment Q (Stone, IAEA, INDC(NDS)-0833, 2021).", "Spin–orbit coupling is left out, which can move the gradients at and beside Ta. In our tests it moved some heavy elements' by next to nothing, and Bi's in Bi₂Se₃ by over half.", "The gradients are those of the magnetic state, whose order, uneven filling of the orbitals or slight distortion can give a site a gradient or an asymmetry that the structure's symmetry forbids. Where it makes a site's atoms differ, the largest is given. An NQR line leaves out the hyperfine field of that order, which would split it.", "The remaining notes are on the crystal's structure and ground state.", "r²SCAN puts the magnetic metals Cr, Fe and Co too low in energy beside many of their compounds, so one that has been made can seem unstable, most of all where that element is among its competing phases.", "r²SCAN can give a metal moments that are too large, or that the real one lacks, and can choose the wrong order."], "caution": "Some of these results are doubtful; see the notes after them.", "values": {"sites": {"Ti": {"Vzz_1e21_V_per_m2": 0.41, "asymmetry": 0.0, "Vzz_axis": "along c", "isotope": "49Ti", "quadrupole_coupling_size_MHz": 2.44, "highest_NQR_line_MHz": 0.523}, "Ta": {"Vzz_1e21_V_per_m2": 3.28, "asymmetry": 0.0, "isotope": "181Ta", "quadrupole_coupling_size_MHz": 251, "highest_NQR_line_MHz": 53.9}, "Cr": {"Vzz_1e21_V_per_m2": 0.44, "asymmetry": 0.0, "isotope": "53Cr", "quadrupole_coupling_size_MHz": 1.6, "highest_NQR_line_MHz": 0.798}}}, "structure": {"cell": {"a": 3.115, "c": 6.653}, "sites": [["Ti", "1a", 0, 0, 0], ["Ta", "2h", 0.5, 0.5, 0.2741], ["Cr", "1b", 0, 0, 0.5]], "relaxed_in": "r²SCAN", "starting_structure": "a calculated one from the Alexandria database"}, "ground_state": {"method": "r²SCAN", "program": "dft", "energy_above_hull_meV_per_atom": 107, "magnetic_order": "antiferromagnetic", "kind_of_order_is_decided_in_this_method": false}, "notes_on_the_results": {"notes": ["At Ti, a coarser mesh of k-points changes the gradient by 6%.", "At Ta and Cr, a coarser mesh of k-points may change the gradient by up to a quarter, or by 0.04 × 10²¹ V/m² where it is small.", "The remaining notes are on the crystal's structure and ground state.", "The magnetic order is undecided, since the lowest states are too close to rank with confidence."]}, "run_times": {"this_property": ["r²SCAN single point with electric field gradients, 2 runs (8 atoms, spin-polarised): 40 s (1,452 k-points) and 96 s (3,136 k-points) on 16 vCPUs (Intel Xeon)."]}}